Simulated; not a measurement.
{"formula": "Fe5GeB2", "space_group": "I4/mcm", "property": "Bader charges", "method": {"name": "r²SCAN, with Bader's analysis of the density", "program": "our DFT code", "known_error": "In our tests on over 100 crystals, our DFT code's and VASP's mean charges of an element differed by 0.01 e in the median, and by about 0.3 e at most, in perchlorates, where our DFT code's match a calculation with all the electrons."}, "notes": ["A Bader charge is not an oxidation state: in a salt it's usually smaller, and in an alloy it also counts how the atoms share the space.", "Our own script averages the atoms' charges, and gives any maximum of the density on a bond between two like atoms of a non-metal or metalloid to those atoms.", "Electrons between the atoms, as in an electride, count as an atom's unless the density has a maximum there.", "The remaining notes are on the crystal's structure and ground state.", "r²SCAN puts the magnetic metals Cr, Fe and Co too low in energy beside many of their compounds, so one that has been made can seem unstable, most of all where that element is among its competing phases.", "r²SCAN can give a metal moments that are too large, or that the real one lacks, and can choose the wrong order."], "structure": {"cell": {"a": 5.594, "c": 10.495}, "sites": [["Fe", "4c", 0, 0, 0], ["Fe", "16l", 0.1664, 0.6664, 0.1343], ["Ge", "4a", 0, 0, 0.25], ["B", "8h", 0.3821, 0.8821, 0]], "relaxed_in": "r²SCAN", "starting_structure": "a calculated one from the Alexandria database"}, "values": {"mean_charges_e": {"Fe": 0.39, "Ge": -0.57, "B": -0.7}, "mean_basin_volumes_Å3": {"Fe": 10.2, "Ge": 14.4, "B": 8.3}}, "ground_state": {"method": "r²SCAN", "program": "our DFT code", "energy_above_hull_meV_per_atom": 37, "magnetic_order": "ferromagnetic"}, "run_times": {"this_property": ["Our DFT code, r²SCAN single point with Bader charges (16 atoms, 600 k-points, spin-polarised): 58 s on 16 vCPUs (AMD EPYC)."]}}